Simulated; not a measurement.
{"formula": "S", "space_group": "P3_121", "property": "relaxed structure and formation energy", "method": {"name": "r²SCAN+rVV10", "program": "dft", "known_error": "On crystals of molecules or chains in our tests, it missed measured formation enthalpies by 0.07 eV per atom and volumes by 3% on average. Its competing phases and elements may have used any of our builds. Put on one zero, their energies agreed within 0.13 meV per atom in nine of ten, but about one magnetic run in fifty ended in another state."}, "notes": ["The hull is built from a list of measured and predicted phases of these elements, in the same method. Most of those were relaxed by a learned potential and then loosely by DFT, which in a few left the potential's cell as it was.", "The gap in r²SCAN+rVV10 is typically 20 to 30% too narrow, by our tests."], "structure": {"cell": {"a": 4.414, "c": 4.401}, "sites": [["S", "3a", 0.1914, 0, "1/3"]], "relaxed_in": "r²SCAN+rVV10", "before_relaxation": {"source": "a calculated one from the Alexandria database", "space_group": "P3_121", "cell": {"a": 5.06, "c": 4.412}, "sites": [["S", "3a", 0.1664, 0, "1/3"]]}}, "values": {"formation_energy_eV_per_atom": 0.042, "energy_above_hull_meV_per_atom": 42, "cohesive_energy_eV_per_atom": 3.03, "band_gap_eV": 2.12, "gap_is_direct": false, "least_direct_gap_eV": 2.47, "density_g_per_cm3": 2.15, "volume_Å3_per_atom": 24.76, "magnetic_order": "none", "dimensions_of_bonding": 1, "is_polar": false, "nearest_neighbours_Å": {"S–S": 2.07}, "neighbours": {"S": "2 S at 2.07 Å (105° apart)"}}, "measured": ["Measured on S (orthorhombic, Fddd): band gap 2.6 eV.", "Measured on S (Fddd): band gap 2.5 eV.", "Measured on S (Fddd): band gap 2.6 eV (300 K).", "Measured on S (Fddd): cohesive energy 2.86 eV per atom.", "Measured on S (Fddd): cohesive energy 277 kJ/mol, or 2.87 eV per atom (sublimation energy).", "Measured on S (Fddd): cohesive energy 66.1 kcal/mol, or 2.87 eV per atom (0 K).", "Measured on S (octahedral (orthorhombic), Fddd): density 2.07 g/cm³ (273 K).", "Measured on S (α, Fddd): density 2.06 g/cm³.", "Measured on S (rhombic α, Fddd): density 2.07 g/cm³ (293 K).", "Measured on S (monoclinic, P21/c): formation enthalpy 0.3 kJ/mol (298 K).", "Measured on S (monoclinic, P21/c): formation enthalpy 0.29 kJ/mol (298 K, relative to rhombic S).", "Measured on S (monoclinic β, P21/c): formation enthalpy 0.3 kJ/mol (relative to rhombic sulfur).", "Measured on S (Fddd): volume 26.15 Å³/atom (293 K, diffraction).", "Measured on S (Fddd): volume 25.76 Å³/atom (298 K, diffraction)."], "notes_on_the_results": {"notes": ["DFT reaches this structure both by itself and after a learned potential has taken the relaxation's first steps. No distortion of lower symmetry was looked for, except any that an order of spins or orbitals brings, so the crystal may be unstable against one.", "The strongest bonds, judged by their lengths, form chains, and the shortest contact between those is S–S at 3.55 Å.", "The formation energy is relative to orthorhombic S₈.", "Another structure of this formula, a measured one (COD 9011362) in space group Fddd, made of separate S₈ molecules, lies 42 meV per atom below the crystal. That structure has a formation energy of 0.000 eV per atom and 25.2 Å³ per atom, and is listed with 32 atoms in its primitive cell. On its own mesh of k-points, that structure's gap is 2.2 eV in r²SCAN+rVV10.", "No moments survive from a start with parallel spins.", "The band gap is indirect, from L to A. The least direct gap lies at L."]}, "run_times": {"relaxation_and_ground_state": ["The learned potential PET-MAD, first guess at the structure, which DFT may not use (3 atoms): 15 s on 4 vCPUs (AMD EPYC).", "r²SCAN+rVV10 single point, 2 runs (3 atoms, 5×5×5 k-mesh, spin-polarised): 5 to 6 s each on 4 vCPUs (AMD EPYC).", "r²SCAN+rVV10 relaxation, 4 runs (3 atoms): from 6 s (80 k-points, 7 steps) to 9 s (675 k-points, 5 steps) on 4 vCPUs (AMD EPYC), summing to 28 s.", "r²SCAN+rVV10 single point with band energies, 2 runs (3 atoms, 5×5×5 k-mesh): 4 s (bands at 21 k-points) and 5 s (bands at 116 k-points) on 4 vCPUs (AMD EPYC).", "Together these used 4.2 vCPU-minutes."]}}